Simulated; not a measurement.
{"series": "the passivants of one O vacancy (at O74, a vacancy of O) in a stack of amorphous Al₂O₃ on amorphous InGa₃Zn₂O₈, by the passivant", "what_changes": "the passivant", "about": "These values are gathered from the members' own records, and the series may have further members that aren't given here. A pair of members is compared in the methods that have both. The methods disagree on it if two put it in opposite orders, each by more than any stated margin, and it's otherwise too close to tell if one is within that margin. Signs are counted likewise. A percentage is null where the mean size is within the margin. Agreement between methods doesn't show that they're right.", "quantities": [{"quantity": "the binding energy against the free atoms or radicals, in eV, with the Fermi level at mid-gap in amorphous InGa₃Zn₂O₈", "methods_and_checks": ["Plane-wave PAW DFT, with waves that fade out about a cutoff of 510 eV and end at 561, the one k-point (¼, ¼, ¼) and 0.01 eV of Gaussian smearing. The meta-GGA r²SCAN and the screened hybrid HSE06 each relaxed all the atoms, at a fixed lattice. The learned potential PET-MAD proposed the forms. Each defect is in its lowest held charge, and a group such as OH is whole unless a note says otherwise. A layer's band edges are calculated apart, in the same functional on a k-mesh, and lined up by the potential at its inner atoms. They are the bulk material's, and lack a thin layer's confinement, though a monolayer's are those of the lone sheet. A crystal's have r²SCAN's shift from spin–orbit coupling, which nothing else has, and a glass's lie in the tails of its bands. Against 10 measured activation energies of H₂'s reaction with dangling bonds and of the H's loss, with zero-point terms, HSE06 was 0.35 eV off on average (16% of their size). That missed our marks, but beat predicting no change between like cases. The others' mean misses were: HISS 0.36 eV (17%), r²SCAN 0.39 eV (18%). At the Si and Ge of a channel, its barriers counted from H₂ in the gas were on average 0.33 eV too low (21%), and its energies to free an H atom 0.48 eV too high (18%). Some of the measured barriers count from H₂ dissolved in the oxide, which could move that first error by 0.1 eV (6%) either way. Those are all in Si, SiGe, SiC or SiO₂, and no other material's, passivant's or step's energy was checked. r²SCAN's anharmonic X–H stretches were on average 2.6% from 12 measured ones, some of them on free surfaces. That failed our check, as it did no better between like cases than predicting no change. Against 10 measured levels of dangling bonds at Si and SiC under SiO₂, HSE06 was 0.58 eV off on average (28% of the gap). That failed our check, as it did no better between like cases than predicting no change. On Si its +1/0 levels were on average 0.31 eV too low (28%), and its 0/−1 levels 0.13 eV too high (12%). On SiC those of a C adatom over a second-layer C, which may not be the measured centre, were 2.01 eV too high (62%). Against 46 measured levels of main-group defects in bulk crystals, placed in the middle of such stacks' channels, HSE06 gave a value for 43, and was 0.13 eV off on average (7% of the gap). That missed our marks, but beat predicting no change between like cases. Against 24 measured levels of transition metals placed likewise, HSE06 was 0.18 eV off on average (13% of the gap). That passed our check. Against 9 measured levels in insulators, which are less surely assigned, HSE06 gave a value for 7, and was 0.54 eV off on average (8% of the insulator's calculated gap), mostly too low. That missed our marks, but beat predicting no change between like cases. Against 36 measured valence offsets at insulators, HSE06 was 0.73 eV off on average (36% of their size), mostly too low. That missed our marks, but beat predicting no change between like cases. HSE06's isotropic hyperfine couplings were a median of 22% from 9 measured ones. That missed our marks, but beat predicting no change between like cases."], "members": [{"member": "2 H", "note": "At mid-gap HSE06 has the charge +2 when bare, and +4 with the passivant. In HSE06's charge +4 the passivant has left the vacancy's neighbours, and bonds only to O83 and O259. That charge's energies and levels are those of the open vacancy with the passivant beside it. In HSE06's charge +3 the passivant has left the vacancy's neighbours, and bonds only to O83 and O259. That charge's energies and levels are those of the open vacancy with the passivant beside it. Bare: In charge +2 and +1 the atoms ended in different forms in HSE06 and r²SCAN, so part of their difference is one of structure. Bare: In HSE06's charge +2 the stack has rebonded well beyond the defect, and an atom over 5 Å away has moved by over 1 Å. Its energy and levels include that rearrangement. With the passivant: In HSE06 these atoms have left their sites in the clean stack, by up to 1.6 Å: in charge +4 and +3, Zn60; in charge +2, In40. The energies and levels of such a charge include that rearrangement. With the passivant: In HSE06's charge +4 the stack has rebonded well beyond the defect, and an atom over 5 Å away has moved by over 1 Å. Its energy and levels include that rearrangement.", "r²SCAN": 6.29}, {"member": "H", "note": "At mid-gap HSE06 has the charge +2 when bare, and +3 with the passivant. In HSE06's charge +3 the passivant has left the vacancy's neighbours, and bonds only to O104. The vacancy has itself moved or spread, so that charge's energies and levels include a rearrangement, which the bare defect's may lack. In HSE06's charge +2 the passivant has left the vacancy's neighbours, and bonds only to O104. That charge's energies and levels are those of the open vacancy with the passivant beside it. In HSE06's charge +1 the passivant has left the vacancy's neighbours, and bonds only to O104. That charge's energies and levels are those of the open vacancy with the passivant beside it. Bare: In charge +2 and +1 the atoms ended in different forms in HSE06 and r²SCAN, so part of their difference is one of structure. Bare: In HSE06's charge +2 the stack has rebonded well beyond the defect, and an atom over 5 Å away has moved by over 1 Å. Its energy and levels include that rearrangement. With the passivant: In HSE06 these atoms have left their sites in the clean stack, by up to 1.6 Å: in charge +3, Zn60. The energies and levels of such a charge include that rearrangement. With the passivant: In charge +3 the atoms ended in different forms in HSE06 and r²SCAN, so part of their difference is one of structure. With the passivant: In HSE06's charge +3 the stack has rebonded well beyond the defect, and an atom over 5 Å away has moved by over 1 Å. Its energy and levels include that rearrangement.", "HSE06": 3.58, "HISS": 3.8, "r²SCAN": 3.29}, {"member": "N", "note": "At mid-gap HSE06 has the charge +2 when bare, and +5 with the passivant. In HSE06's charge +4 the passivant has left the vacancy's neighbours, and bonds only to O103. That charge's energies and levels are those of the open vacancy with the passivant beside it. In HSE06's charge +3 and +2 the passivated vacancy has moved or spread, by the test that the bare one has. Such a charge's energies and levels include that rearrangement. Bare: In charge +2 and +1 the atoms ended in different forms in HSE06 and r²SCAN, so part of their difference is one of structure. Bare: In HSE06's charge +2 the stack has rebonded well beyond the defect, and an atom over 5 Å away has moved by over 1 Å. Its energy and levels include that rearrangement. With the passivant: In HSE06 these atoms have left their sites in the clean stack, by up to 2.9 Å: in charge +5, N271 and Zn60; in charge +4, Zn60 and O83; in charge +3 and +2, N271 and O83. The energies and levels of such a charge include that rearrangement. With the passivant: In HSE06's charge +5 and +4 the stack has rebonded well beyond the defect, and an atom over 5 Å away has moved by over 1 Å. Its energy and levels include that rearrangement. With the passivant: In HSE06 the far atoms' potential fits the model of charge +5, +4 and +3 poorly, so its correction is less sure.", "HISS": 4.36, "r²SCAN": 3.3}]}, {"quantity": "the energy that passivation takes up, in eV, with atoms exchanged with their elements and the Fermi level at mid-gap in amorphous InGa₃Zn₂O₈", "methods_and_checks": ["Plane-wave PAW DFT, with waves that fade out about a cutoff of 510 eV and end at 561, the one k-point (¼, ¼, ¼) and 0.01 eV of Gaussian smearing. The meta-GGA r²SCAN and the screened hybrid HSE06 each relaxed all the atoms, at a fixed lattice. The learned potential PET-MAD proposed the forms. Each defect is in its lowest held charge, and a group such as OH is whole unless a note says otherwise. A layer's band edges are calculated apart, in the same functional on a k-mesh, and lined up by the potential at its inner atoms. They are the bulk material's, and lack a thin layer's confinement, though a monolayer's are those of the lone sheet. A crystal's have r²SCAN's shift from spin–orbit coupling, which nothing else has, and a glass's lie in the tails of its bands. Against 10 measured activation energies of H₂'s reaction with dangling bonds and of the H's loss, with zero-point terms, HSE06 was 0.35 eV off on average (16% of their size). That missed our marks, but beat predicting no change between like cases. The others' mean misses were: HISS 0.36 eV (17%), r²SCAN 0.39 eV (18%). At the Si and Ge of a channel, its barriers counted from H₂ in the gas were on average 0.33 eV too low (21%), and its energies to free an H atom 0.48 eV too high (18%). Some of the measured barriers count from H₂ dissolved in the oxide, which could move that first error by 0.1 eV (6%) either way. Those are all in Si, SiGe, SiC or SiO₂, and no other material's, passivant's or step's energy was checked. r²SCAN's anharmonic X–H stretches were on average 2.6% from 12 measured ones, some of them on free surfaces. That failed our check, as it did no better between like cases than predicting no change. Against 10 measured levels of dangling bonds at Si and SiC under SiO₂, HSE06 was 0.58 eV off on average (28% of the gap). That failed our check, as it did no better between like cases than predicting no change. On Si its +1/0 levels were on average 0.31 eV too low (28%), and its 0/−1 levels 0.13 eV too high (12%). On SiC those of a C adatom over a second-layer C, which may not be the measured centre, were 2.01 eV too high (62%). Against 46 measured levels of main-group defects in bulk crystals, placed in the middle of such stacks' channels, HSE06 gave a value for 43, and was 0.13 eV off on average (7% of the gap). That missed our marks, but beat predicting no change between like cases. Against 24 measured levels of transition metals placed likewise, HSE06 was 0.18 eV off on average (13% of the gap). That passed our check. Against 9 measured levels in insulators, which are less surely assigned, HSE06 gave a value for 7, and was 0.54 eV off on average (8% of the insulator's calculated gap), mostly too low. That missed our marks, but beat predicting no change between like cases. Against 36 measured valence offsets at insulators, HSE06 was 0.73 eV off on average (36% of their size), mostly too low. That missed our marks, but beat predicting no change between like cases. HSE06's isotropic hyperfine couplings were a median of 22% from 9 measured ones. That missed our marks, but beat predicting no change between like cases."], "members": [{"member": "2 H", "note": "At mid-gap HSE06 has the charge +2 when bare, and +4 with the passivant. In HSE06's charge +4 the passivant has left the vacancy's neighbours, and bonds only to O83 and O259. That charge's energies and levels are those of the open vacancy with the passivant beside it. In HSE06's charge +3 the passivant has left the vacancy's neighbours, and bonds only to O83 and O259. That charge's energies and levels are those of the open vacancy with the passivant beside it. Bare: In charge +2 and +1 the atoms ended in different forms in HSE06 and r²SCAN, so part of their difference is one of structure. Bare: In HSE06's charge +2 the stack has rebonded well beyond the defect, and an atom over 5 Å away has moved by over 1 Å. Its energy and levels include that rearrangement. With the passivant: In HSE06 these atoms have left their sites in the clean stack, by up to 1.6 Å: in charge +4 and +3, Zn60; in charge +2, In40. The energies and levels of such a charge include that rearrangement. With the passivant: In HSE06's charge +4 the stack has rebonded well beyond the defect, and an atom over 5 Å away has moved by over 1 Å. Its energy and levels include that rearrangement.", "r²SCAN": -1.62}, {"member": "H", "note": "At mid-gap HSE06 has the charge +2 when bare, and +3 with the passivant. In HSE06's charge +3 the passivant has left the vacancy's neighbours, and bonds only to O104. The vacancy has itself moved or spread, so that charge's energies and levels include a rearrangement, which the bare defect's may lack. In HSE06's charge +2 the passivant has left the vacancy's neighbours, and bonds only to O104. That charge's energies and levels are those of the open vacancy with the passivant beside it. In HSE06's charge +1 the passivant has left the vacancy's neighbours, and bonds only to O104. That charge's energies and levels are those of the open vacancy with the passivant beside it. Bare: In charge +2 and +1 the atoms ended in different forms in HSE06 and r²SCAN, so part of their difference is one of structure. Bare: In HSE06's charge +2 the stack has rebonded well beyond the defect, and an atom over 5 Å away has moved by over 1 Å. Its energy and levels include that rearrangement. With the passivant: In HSE06 these atoms have left their sites in the clean stack, by up to 1.6 Å: in charge +3, Zn60. The energies and levels of such a charge include that rearrangement. With the passivant: In charge +3 the atoms ended in different forms in HSE06 and r²SCAN, so part of their difference is one of structure. With the passivant: In HSE06's charge +3 the stack has rebonded well beyond the defect, and an atom over 5 Å away has moved by over 1 Å. Its energy and levels include that rearrangement.", "HSE06": -1.31, "HISS": -1.54, "r²SCAN": -0.95}, {"member": "N", "note": "At mid-gap HSE06 has the charge +2 when bare, and +5 with the passivant. In HSE06's charge +4 the passivant has left the vacancy's neighbours, and bonds only to O103. That charge's energies and levels are those of the open vacancy with the passivant beside it. In HSE06's charge +3 and +2 the passivated vacancy has moved or spread, by the test that the bare one has. Such a charge's energies and levels include that rearrangement. Bare: In charge +2 and +1 the atoms ended in different forms in HSE06 and r²SCAN, so part of their difference is one of structure. Bare: In HSE06's charge +2 the stack has rebonded well beyond the defect, and an atom over 5 Å away has moved by over 1 Å. Its energy and levels include that rearrangement. With the passivant: In HSE06 these atoms have left their sites in the clean stack, by up to 2.9 Å: in charge +5, N271 and Zn60; in charge +4, Zn60 and O83; in charge +3 and +2, N271 and O83. The energies and levels of such a charge include that rearrangement. With the passivant: In HSE06's charge +5 and +4 the stack has rebonded well beyond the defect, and an atom over 5 Å away has moved by over 1 Å. Its energy and levels include that rearrangement. With the passivant: In HSE06 the far atoms' potential fits the model of charge +5, +4 and +3 poorly, so its correction is less sure.", "HISS": 0.33, "r²SCAN": 1.48}]}, {"quantity": "the level +4/+3 with the passivant, in eV over the valence edge of amorphous InGa₃Zn₂O₈", "methods_and_checks": ["Plane-wave PAW DFT, with waves that fade out about a cutoff of 510 eV and end at 561, the one k-point (¼, ¼, ¼) and 0.01 eV of Gaussian smearing. The meta-GGA r²SCAN and the screened hybrid HSE06 each relaxed all the atoms, at a fixed lattice. The learned potential PET-MAD proposed the forms. Each defect is in its lowest held charge, and a group such as OH is whole unless a note says otherwise. A layer's band edges are calculated apart, in the same functional on a k-mesh, and lined up by the potential at its inner atoms. They are the bulk material's, and lack a thin layer's confinement, though a monolayer's are those of the lone sheet. A crystal's have r²SCAN's shift from spin–orbit coupling, which nothing else has, and a glass's lie in the tails of its bands. Against 10 measured activation energies of H₂'s reaction with dangling bonds and of the H's loss, with zero-point terms, HSE06 was 0.35 eV off on average (16% of their size). That missed our marks, but beat predicting no change between like cases. The others' mean misses were: HISS 0.36 eV (17%), r²SCAN 0.39 eV (18%). At the Si and Ge of a channel, its barriers counted from H₂ in the gas were on average 0.33 eV too low (21%), and its energies to free an H atom 0.48 eV too high (18%). Some of the measured barriers count from H₂ dissolved in the oxide, which could move that first error by 0.1 eV (6%) either way. Those are all in Si, SiGe, SiC or SiO₂, and no other material's, passivant's or step's energy was checked. r²SCAN's anharmonic X–H stretches were on average 2.6% from 12 measured ones, some of them on free surfaces. That failed our check, as it did no better between like cases than predicting no change. Against 10 measured levels of dangling bonds at Si and SiC under SiO₂, HSE06 was 0.58 eV off on average (28% of the gap). That failed our check, as it did no better between like cases than predicting no change. On Si its +1/0 levels were on average 0.31 eV too low (28%), and its 0/−1 levels 0.13 eV too high (12%). On SiC those of a C adatom over a second-layer C, which may not be the measured centre, were 2.01 eV too high (62%). Against 46 measured levels of main-group defects in bulk crystals, placed in the middle of such stacks' channels, HSE06 gave a value for 43, and was 0.13 eV off on average (7% of the gap). That missed our marks, but beat predicting no change between like cases. Against 24 measured levels of transition metals placed likewise, HSE06 was 0.18 eV off on average (13% of the gap). That passed our check. Against 9 measured levels in insulators, which are less surely assigned, HSE06 gave a value for 7, and was 0.54 eV off on average (8% of the insulator's calculated gap), mostly too low. That missed our marks, but beat predicting no change between like cases. Against 36 measured valence offsets at insulators, HSE06 was 0.73 eV off on average (36% of their size), mostly too low. That missed our marks, but beat predicting no change between like cases. HSE06's isotropic hyperfine couplings were a median of 22% from 9 measured ones. That missed our marks, but beat predicting no change between like cases."], "members": [{"member": "2 H", "note": "In HSE06 these two charges are never the lowest together. In HSE06's charge +4 the passivant has left the vacancy's neighbours, and bonds only to O83 and O259. That charge's energies and levels are those of the open vacancy with the passivant beside it. In HSE06's charge +3 the passivant has left the vacancy's neighbours, and bonds only to O83 and O259. That charge's energies and levels are those of the open vacancy with the passivant beside it. Bare: In charge +2 and +1 the atoms ended in different forms in HSE06 and r²SCAN, so part of their difference is one of structure. Bare: In HSE06's charge +2 the stack has rebonded well beyond the defect, and an atom over 5 Å away has moved by over 1 Å. Its energy and levels include that rearrangement. With the passivant: In HSE06 these atoms have left their sites in the clean stack, by up to 1.6 Å: in charge +4 and +3, Zn60; in charge +2, In40. The energies and levels of such a charge include that rearrangement. With the passivant: In HSE06's charge +4 the stack has rebonded well beyond the defect, and an atom over 5 Å away has moved by over 1 Å. Its energy and levels include that rearrangement."}, {"member": "N", "note": "In HSE06 these two charges are never the lowest together. In HSE06's charge +4 the passivant has left the vacancy's neighbours, and bonds only to O103. That charge's energies and levels are those of the open vacancy with the passivant beside it. In HSE06's charge +3 and +2 the passivated vacancy has moved or spread, by the test that the bare one has. Such a charge's energies and levels include that rearrangement. Bare: In charge +2 and +1 the atoms ended in different forms in HSE06 and r²SCAN, so part of their difference is one of structure. Bare: In HSE06's charge +2 the stack has rebonded well beyond the defect, and an atom over 5 Å away has moved by over 1 Å. Its energy and levels include that rearrangement. With the passivant: In HSE06 these atoms have left their sites in the clean stack, by up to 2.9 Å: in charge +5, N271 and Zn60; in charge +4, Zn60 and O83; in charge +3 and +2, N271 and O83. The energies and levels of such a charge include that rearrangement. With the passivant: In HSE06's charge +5 and +4 the stack has rebonded well beyond the defect, and an atom over 5 Å away has moved by over 1 Å. Its energy and levels include that rearrangement. With the passivant: In HSE06 the far atoms' potential fits the model of charge +5, +4 and +3 poorly, so its correction is less sure.", "HISS": 2.56, "TASK": 0.73, "r²SCAN": 1.02}]}, {"quantity": "the level +3/+2 with the passivant, in eV over the valence edge of amorphous InGa₃Zn₂O₈", "methods_and_checks": ["Plane-wave PAW DFT, with waves that fade out about a cutoff of 510 eV and end at 561, the one k-point (¼, ¼, ¼) and 0.01 eV of Gaussian smearing. The meta-GGA r²SCAN and the screened hybrid HSE06 each relaxed all the atoms, at a fixed lattice. The learned potential PET-MAD proposed the forms. Each defect is in its lowest held charge, and a group such as OH is whole unless a note says otherwise. A layer's band edges are calculated apart, in the same functional on a k-mesh, and lined up by the potential at its inner atoms. They are the bulk material's, and lack a thin layer's confinement, though a monolayer's are those of the lone sheet. A crystal's have r²SCAN's shift from spin–orbit coupling, which nothing else has, and a glass's lie in the tails of its bands. Against 10 measured activation energies of H₂'s reaction with dangling bonds and of the H's loss, with zero-point terms, HSE06 was 0.35 eV off on average (16% of their size). That missed our marks, but beat predicting no change between like cases. The others' mean misses were: HISS 0.36 eV (17%), r²SCAN 0.39 eV (18%). At the Si and Ge of a channel, its barriers counted from H₂ in the gas were on average 0.33 eV too low (21%), and its energies to free an H atom 0.48 eV too high (18%). Some of the measured barriers count from H₂ dissolved in the oxide, which could move that first error by 0.1 eV (6%) either way. Those are all in Si, SiGe, SiC or SiO₂, and no other material's, passivant's or step's energy was checked. r²SCAN's anharmonic X–H stretches were on average 2.6% from 12 measured ones, some of them on free surfaces. That failed our check, as it did no better between like cases than predicting no change. Against 10 measured levels of dangling bonds at Si and SiC under SiO₂, HSE06 was 0.58 eV off on average (28% of the gap). That failed our check, as it did no better between like cases than predicting no change. On Si its +1/0 levels were on average 0.31 eV too low (28%), and its 0/−1 levels 0.13 eV too high (12%). On SiC those of a C adatom over a second-layer C, which may not be the measured centre, were 2.01 eV too high (62%). Against 46 measured levels of main-group defects in bulk crystals, placed in the middle of such stacks' channels, HSE06 gave a value for 43, and was 0.13 eV off on average (7% of the gap). That missed our marks, but beat predicting no change between like cases. Against 24 measured levels of transition metals placed likewise, HSE06 was 0.18 eV off on average (13% of the gap). That passed our check. Against 9 measured levels in insulators, which are less surely assigned, HSE06 gave a value for 7, and was 0.54 eV off on average (8% of the insulator's calculated gap), mostly too low. That missed our marks, but beat predicting no change between like cases. Against 36 measured valence offsets at insulators, HSE06 was 0.73 eV off on average (36% of their size), mostly too low. That missed our marks, but beat predicting no change between like cases. HSE06's isotropic hyperfine couplings were a median of 22% from 9 measured ones. That missed our marks, but beat predicting no change between like cases."], "members": [{"member": "2 H", "note": "In HSE06 these two charges are never the lowest together. In HSE06's charge +4 the passivant has left the vacancy's neighbours, and bonds only to O83 and O259. That charge's energies and levels are those of the open vacancy with the passivant beside it. In HSE06's charge +3 the passivant has left the vacancy's neighbours, and bonds only to O83 and O259. That charge's energies and levels are those of the open vacancy with the passivant beside it. Bare: In charge +2 and +1 the atoms ended in different forms in HSE06 and r²SCAN, so part of their difference is one of structure. Bare: In HSE06's charge +2 the stack has rebonded well beyond the defect, and an atom over 5 Å away has moved by over 1 Å. Its energy and levels include that rearrangement. With the passivant: In HSE06 these atoms have left their sites in the clean stack, by up to 1.6 Å: in charge +4 and +3, Zn60; in charge +2, In40. The energies and levels of such a charge include that rearrangement. With the passivant: In HSE06's charge +4 the stack has rebonded well beyond the defect, and an atom over 5 Å away has moved by over 1 Å. Its energy and levels include that rearrangement.", "HSE06": 1.02, "HISS": 0.96, "TASK": 0.84}, {"member": "H", "note": "In HSE06 these two charges are never the lowest together. In HSE06's charge +3 the passivant has left the vacancy's neighbours, and bonds only to O104. The vacancy has itself moved or spread, so that charge's energies and levels include a rearrangement, which the bare defect's may lack. In HSE06's charge +2 the passivant has left the vacancy's neighbours, and bonds only to O104. That charge's energies and levels are those of the open vacancy with the passivant beside it. In HSE06's charge +1 the passivant has left the vacancy's neighbours, and bonds only to O104. That charge's energies and levels are those of the open vacancy with the passivant beside it. Bare: In charge +2 and +1 the atoms ended in different forms in HSE06 and r²SCAN, so part of their difference is one of structure. Bare: In HSE06's charge +2 the stack has rebonded well beyond the defect, and an atom over 5 Å away has moved by over 1 Å. Its energy and levels include that rearrangement. With the passivant: In HSE06 these atoms have left their sites in the clean stack, by up to 1.6 Å: in charge +3, Zn60. The energies and levels of such a charge include that rearrangement. With the passivant: In charge +3 the atoms ended in different forms in HSE06 and r²SCAN, so part of their difference is one of structure. With the passivant: In HSE06's charge +3 the stack has rebonded well beyond the defect, and an atom over 5 Å away has moved by over 1 Å. Its energy and levels include that rearrangement.", "HSE06": 3.12, "HISS": 3.76, "TASK": 2.7}, {"member": "N", "note": "In HSE06 these two charges are never the lowest together. In HSE06's charge +4 the passivant has left the vacancy's neighbours, and bonds only to O103. That charge's energies and levels are those of the open vacancy with the passivant beside it. In HSE06's charge +3 and +2 the passivated vacancy has moved or spread, by the test that the bare one has. Such a charge's energies and levels include that rearrangement. Bare: In charge +2 and +1 the atoms ended in different forms in HSE06 and r²SCAN, so part of their difference is one of structure. Bare: In HSE06's charge +2 the stack has rebonded well beyond the defect, and an atom over 5 Å away has moved by over 1 Å. Its energy and levels include that rearrangement. With the passivant: In HSE06 these atoms have left their sites in the clean stack, by up to 2.9 Å: in charge +5, N271 and Zn60; in charge +4, Zn60 and O83; in charge +3 and +2, N271 and O83. The energies and levels of such a charge include that rearrangement. With the passivant: In HSE06's charge +5 and +4 the stack has rebonded well beyond the defect, and an atom over 5 Å away has moved by over 1 Å. Its energy and levels include that rearrangement. With the passivant: In HSE06 the far atoms' potential fits the model of charge +5, +4 and +3 poorly, so its correction is less sure.", "HSE06": 1.71, "HISS": 2.31, "TASK": 0.81, "r²SCAN": 0.68}], "agreement": {"margin": 0.05, "HISS against HSE06": {"on_each_member's_sign": {"agree": 3, "disagree": 0}, "on_each_pair's_order": {"agree": 3, "disagree": 0}, "mean_difference": 0.393, "mean_absolute_difference_as_percent_of_the_mean_size": 22.2, "mean_absolute_difference_in_changes_between_members_as_percent_of_their_mean_size": 33.3}, "TASK against HSE06": {"on_each_member's_sign": {"agree": 3, "disagree": 0}, "on_each_pair's_order": {"agree": 2, "disagree": 0, "too_close_to_tell": 1}, "mean_difference": -0.5, "mean_absolute_difference_as_percent_of_the_mean_size": 25.6, "mean_absolute_difference_in_changes_between_members_as_percent_of_their_mean_size": 34.3}}}, {"quantity": "the level +2/+1 with the passivant, in eV over the valence edge of amorphous InGa₃Zn₂O₈", "methods_and_checks": ["Plane-wave PAW DFT, with waves that fade out about a cutoff of 510 eV and end at 561, the one k-point (¼, ¼, ¼) and 0.01 eV of Gaussian smearing. The meta-GGA r²SCAN and the screened hybrid HSE06 each relaxed all the atoms, at a fixed lattice. The learned potential PET-MAD proposed the forms. Each defect is in its lowest held charge, and a group such as OH is whole unless a note says otherwise. A layer's band edges are calculated apart, in the same functional on a k-mesh, and lined up by the potential at its inner atoms. They are the bulk material's, and lack a thin layer's confinement, though a monolayer's are those of the lone sheet. A crystal's have r²SCAN's shift from spin–orbit coupling, which nothing else has, and a glass's lie in the tails of its bands. Against 10 measured activation energies of H₂'s reaction with dangling bonds and of the H's loss, with zero-point terms, HSE06 was 0.35 eV off on average (16% of their size). That missed our marks, but beat predicting no change between like cases. The others' mean misses were: HISS 0.36 eV (17%), r²SCAN 0.39 eV (18%). At the Si and Ge of a channel, its barriers counted from H₂ in the gas were on average 0.33 eV too low (21%), and its energies to free an H atom 0.48 eV too high (18%). Some of the measured barriers count from H₂ dissolved in the oxide, which could move that first error by 0.1 eV (6%) either way. Those are all in Si, SiGe, SiC or SiO₂, and no other material's, passivant's or step's energy was checked. r²SCAN's anharmonic X–H stretches were on average 2.6% from 12 measured ones, some of them on free surfaces. That failed our check, as it did no better between like cases than predicting no change. Against 10 measured levels of dangling bonds at Si and SiC under SiO₂, HSE06 was 0.58 eV off on average (28% of the gap). That failed our check, as it did no better between like cases than predicting no change. On Si its +1/0 levels were on average 0.31 eV too low (28%), and its 0/−1 levels 0.13 eV too high (12%). On SiC those of a C adatom over a second-layer C, which may not be the measured centre, were 2.01 eV too high (62%). Against 46 measured levels of main-group defects in bulk crystals, placed in the middle of such stacks' channels, HSE06 gave a value for 43, and was 0.13 eV off on average (7% of the gap). That missed our marks, but beat predicting no change between like cases. Against 24 measured levels of transition metals placed likewise, HSE06 was 0.18 eV off on average (13% of the gap). That passed our check. Against 9 measured levels in insulators, which are less surely assigned, HSE06 gave a value for 7, and was 0.54 eV off on average (8% of the insulator's calculated gap), mostly too low. That missed our marks, but beat predicting no change between like cases. Against 36 measured valence offsets at insulators, HSE06 was 0.73 eV off on average (36% of their size), mostly too low. That missed our marks, but beat predicting no change between like cases. HSE06's isotropic hyperfine couplings were a median of 22% from 9 measured ones. That missed our marks, but beat predicting no change between like cases."], "members": [{"member": "H", "note": "In HSE06 these two charges are never the lowest together. In HSE06's charge +3 the passivant has left the vacancy's neighbours, and bonds only to O104. The vacancy has itself moved or spread, so that charge's energies and levels include a rearrangement, which the bare defect's may lack. In HSE06's charge +2 the passivant has left the vacancy's neighbours, and bonds only to O104. That charge's energies and levels are those of the open vacancy with the passivant beside it. In HSE06's charge +1 the passivant has left the vacancy's neighbours, and bonds only to O104. That charge's energies and levels are those of the open vacancy with the passivant beside it. Bare: In charge +2 and +1 the atoms ended in different forms in HSE06 and r²SCAN, so part of their difference is one of structure. Bare: In HSE06's charge +2 the stack has rebonded well beyond the defect, and an atom over 5 Å away has moved by over 1 Å. Its energy and levels include that rearrangement. With the passivant: In HSE06 these atoms have left their sites in the clean stack, by up to 1.6 Å: in charge +3, Zn60. The energies and levels of such a charge include that rearrangement. With the passivant: In charge +3 the atoms ended in different forms in HSE06 and r²SCAN, so part of their difference is one of structure. With the passivant: In HSE06's charge +3 the stack has rebonded well beyond the defect, and an atom over 5 Å away has moved by over 1 Å. Its energy and levels include that rearrangement.", "HSE06": 1.67, "HISS": 2.24, "TASK": 0.76}, {"member": "N", "note": "In HSE06 these two charges are never the lowest together. In HSE06's charge +4 the passivant has left the vacancy's neighbours, and bonds only to O103. That charge's energies and levels are those of the open vacancy with the passivant beside it. In HSE06's charge +3 and +2 the passivated vacancy has moved or spread, by the test that the bare one has. Such a charge's energies and levels include that rearrangement. Bare: In charge +2 and +1 the atoms ended in different forms in HSE06 and r²SCAN, so part of their difference is one of structure. Bare: In HSE06's charge +2 the stack has rebonded well beyond the defect, and an atom over 5 Å away has moved by over 1 Å. Its energy and levels include that rearrangement. With the passivant: In HSE06 these atoms have left their sites in the clean stack, by up to 2.9 Å: in charge +5, N271 and Zn60; in charge +4, Zn60 and O83; in charge +3 and +2, N271 and O83. The energies and levels of such a charge include that rearrangement. With the passivant: In HSE06's charge +5 and +4 the stack has rebonded well beyond the defect, and an atom over 5 Å away has moved by over 1 Å. Its energy and levels include that rearrangement. With the passivant: In HSE06 the far atoms' potential fits the model of charge +5, +4 and +3 poorly, so its correction is less sure.", "HSE06": 1.37, "HISS": 2.12, "TASK": 0.02, "r²SCAN": 0.34}], "agreement": {"margin": 0.05, "HISS against HSE06": {"on_each_member's_sign": {"agree": 2, "disagree": 0}, "on_each_pair's_order": {"agree": 1, "disagree": 0}, "mean_difference": 0.66, "mean_absolute_difference_as_percent_of_the_mean_size": 43.4, "mean_absolute_difference_in_changes_between_members_as_percent_of_their_mean_size": 60.0}, "TASK against HSE06": {"on_each_member's_sign": {"agree": 1, "disagree": 0, "too_close_to_tell": 1}, "on_each_pair's_order": {"agree": 1, "disagree": 0}, "mean_difference": -1.13, "mean_absolute_difference_as_percent_of_the_mean_size": 74.3, "mean_absolute_difference_in_changes_between_members_as_percent_of_their_mean_size": 146.7}}}]}